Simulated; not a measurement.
{"formula": "La2Cu4ZnAl3", "space_group": "P-4m2", "property": "plasma frequency and Fermi velocity", "method": {"name": "r²SCAN", "program": "The DFT code and BoltzTraP2 26.3.1", "known_error": "In our tests on 28 metals, its plasma frequencies missed the measured ones by 13% in the median and were mostly too high, most of all in the magnets Fe and FeSn, at 1.7 and 2.6 times the measured."}, "notes": ["BoltzTraP2 interpolated the bands from 288 irreducible k-points. The sums over the Fermi surface are at 300 K, without spin–orbit coupling. The plasma frequency is Drude's, unscreened. All electrons are taken to have one mean free path λ, which isn't calculated. Correlations that make electrons heavier are left out."], "values": {"plasma_frequency_eV": 4.16, "rms_fermi_velocity_1e5_m_per_s": 4.11, "resistivity_times_mean_free_path_1e-16_ohm_m2": 13.0, "lowest_plasma_frequency_eV": 3.39, "highest_plasma_frequency_eV": 4.5, "resistivity_times_mean_free_path_along_best_axis_1e-16_ohm_m2": 11.2, "resistivity_times_mean_free_path_along_worst_axis_1e-16_ohm_m2": 19.2}, "structure": {"cell": {"a": 4.365, "c": 9.763}, "sites": [["La", "2g", 0, 0.5, 0.2448], ["Cu", "1a", 0, 0, 0], ["Cu", "1b", 0.5, 0.5, 0], ["Cu", "2g", 0, 0.5, 0.6246], ["Zn", "1c", 0.5, 0.5, 0.5], ["Al", "1d", 0, 0, 0.5], ["Al", "2g", 0, 0.5, 0.8764]], "relaxed_in": "r²SCAN", "starting_structure": "a calculated one from the Alexandria database"}, "ground_state": {"method": "r²SCAN", "program": "dft", "energy_above_hull_meV_per_atom": 57, "magnetic_order": "none"}, "notes_on_the_results": {"notes": ["The plasma frequency is 4.50 eV in the ab plane and 3.39 along c, with a root mean square of 4.16. On their own k-mesh, these sums have 0.73 states per eV and atom at the Fermi level.", "The resistivity times λ is 11.2 × 10⁻¹⁶ Ω m² in the ab plane and 19.2 along c, with a harmonic mean of 13.0."]}, "run_times": {"this_property": ["r²SCAN single point with band energies (10 atoms, 256 k-points, bands at 50 k-points): 17 s on 4 vCPUs (AMD EPYC).", "r²SCAN single point with band energies, 4 runs (10 atoms, 256 k-points): from 13 s (bands at 126 k-points) to 34 s (bands at 320 k-points) on 16 vCPUs (AMD EPYC), summing to 92 s.", "BoltzTraP2, band interpolation and Boltzmann transport, 3 runs (10 atoms, 8 bands): from 4 s (50 irreducible k-points) to 5 s (288 irreducible k-points) on 4 vCPUs (AMD EPYC), summing to 13 s.", "Together these used 27 vCPU-minutes."]}}